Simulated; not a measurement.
{"formula": "FeRu4Ga3", "space_group": "P4/mmm", "property": "altermagnetism and spin splitting", "method": {"name": "r²SCAN", "program": "dft", "known_error": "Its classing of a given order agreed with a second analysis for all 137 antiferromagnets in our tests, so it is as sure as the calculated order and structure."}, "notes": ["In the calculated order, spins are opposed in half of the Fe–Fe pairs at 2.99 Å and in half at 4.23 Å. The real crystal's pattern can be another.", "The remaining notes are on the crystal's structure and ground state.", "r²SCAN puts the magnetic metals Cr, Fe and Co too low in energy beside many of their compounds, so one that has been made can seem unstable, most of all where that element is among its competing phases.", "r²SCAN can give a metal moments that are too large, or that the real one lacks, and can choose the wrong order."], "structure": {"cell": {"a": 2.988, "c": 11.952}, "sites": [["Fe", "1a", 0, 0, 0], ["Ru", "2h", 0.5, 0.5, 0.122], ["Ru", "2h", 0.5, 0.5, 0.3739], ["Ga", "1b", 0, 0, 0.5], ["Ga", "2g", 0, 0, 0.2495]], "relaxed_in": "r²SCAN", "starting_structure": "a calculated one from the Alexandria database"}, "values": {"is_altermagnet": false, "largest_spin_moment_within_a_sphere_μB": 3.11}, "ground_state": {"method": "r²SCAN", "program": "dft", "energy_above_hull_meV_per_atom": 27, "magnetic_order": "antiferromagnetic"}, "notes_on_the_results": {"notes": ["It isn't an altermagnet, since a translation takes one spin's atoms to the other's, which makes the two spins' bands the same at every k-point. None of the orders that were searched is one.", "The remaining notes are on the crystal's structure and ground state.", "The crystal lies 27 meV per atom above another structure of this formula, one built by analogy with a form of MnRu₄Ga₃, in space group I4/mmm."]}}